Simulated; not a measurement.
{"formula": "K2NaRuF6", "space_group": "P2_1/c", "property": "lattice thermal conductivity", "of": {"temperature_K": 300}, "method": {"name": "the phonons' Boltzmann equation with three-phonon, four-phonon and isotope scattering but none by spins, and wave-like tunnelling between branches, on forces from r²SCAN", "program": "The DFT code, phono3py 4.13 and FourPhonon 1.3, with our own scripts for the force constants", "known_error": "Our test against measurement left out runs that failed such a check."}, "notes": ["The crystal is taken as perfectly ordered, and any mixing of its elements on one kind of site, as in a solid solution, would usually lower the conductivity, and greatly if their masses differ widely.", "An element's sites are numbered in the order in which the structure lists them.", "Wavevectors q are in the reciprocal axes of the conventional cell.", "The remaining notes are on the crystal's structure and ground state.", "r²SCAN can choose the wrong magnetic order, or give one to a crystal that really has none."], "caution": "Some of these results are doubtful; see the notes after them.", "values": {"conductivity_W_per_m_K": null}, "structure": {"cell": {"a": 5.848, "b": 5.846, "c": 10.353, "beta": 124.48}, "sites": [["K", "4e", 0.2498, 0.0116, 0.75], ["Na", "2a", 0, 0, 0], ["Ru", "2d", 0.5, 0, 0.5], ["F", "4e", 0.242, 0.0016, 0.2608], ["F", "4e", 0.2346, 0.6964, 0.0096], ["F", "4e", 0.3135, 0.2248, 0.0096]], "relaxed_in": "r²SCAN", "starting_structure": "a calculated one from the Open Quantum Materials Database"}, "ground_state": {"method": "r²SCAN", "program": "dft", "energy_above_hull_meV_per_atom": 0, "magnetic_order": "antiferromagnetic", "kind_of_order_is_decided_in_this_method": false}, "notes_on_the_results": {"notes": ["The conductivity isn't settled, since the fitted force constants miss the cubic forces by 28.7%, where the limit is 25%. That is a failure of the fit, which in a magnet or a metal can come of the electrons changing their state as the atoms move.", "Its phonons' widths are on average 14.6% of their frequencies, where we trust this perturbation theory only up to 8%. Without four-phonon scattering, whose calculated rates are unsure once they are so high, the mean width would be 8.3%. The solution itself came to 0.73 W/(m K), as a mean over directions. That and the figures below may be far off, and count as no values. In our tests, crystals that were too anharmonic mostly came out at 0.4 to 0.9 times their measured conductivities, but CuI at 4 times. The force constants were fitted to the forces in 36 randomly displaced supercells, with Born charges found by perturbation theory with PBEsol+U, on the crystal as relaxed in that, with a U of 3.5 eV on Ru.", "By direction, the solution came to 0.77 W/(m K) along a, 0.79 along b and 0.70 along c, and its principal values are 0.64, 0.78 and 0.79. The lowest lies 6° from the normal to a and b.", "The forces are those of the antiferromagnetic state that was calculated, at 0 K. Its spins then have less symmetry than the crystal, so the fit averages the force constants over their domains, and misses the harmonic forces by 2.6%. Heat that the spins carry is left out, and so is their scattering of phonons. That scattering would lower the lattice's part, above all where the spins are disordered. In our test at 300 K, MnF₂, MnO and MnTe, and NiO and Fe₂O₃ with a U, came out at 0.7 to 1.4 times their measured conductivities, but Cr₂O₃ at 3.4 times.", "The heat capacity is 2.50 MJ/(m³ K). In displacements as large as classical thermal motion's, the cubic forces are 23% of the harmonic ones. The strongest bonds set that figure, which says little of a loosely held atom. Over all the modes, most of which carry little heat, the phonons' widths are on average 14.6% of their frequencies, and would be 8.3% without four-phonon scattering. Four-phonon collisions make 37% of the scattering of those that carry the heat.", "Half of the heat is carried by phonons below 65 cm⁻¹, and nine tenths below 393, in a spectrum that reaches 582 and whose widest gap runs from 301 to 379. Half is carried by free paths of over 0.66 nm, in modes that hold 3.4% of the heat capacity. Half is carried by phonons that are faster than 1.9 km/s, and half by those that live longer than 0.39 ps. These medians follow whichever modes still carry the heat, so more scattering can raise them.", "By frequency, in steps of 100 cm⁻¹ from zero, the shares of the heat are 59, 10, 21, 1, 4 and 6%. By branch, counted from the lowest at each wavevector, the first 6 carry 18, 20, 6, 3, 2 and 4%, and the other 54 together 47%.", "These are the 8 modes with the largest shares of the heat on this mesh of 405 wavevectors, each with its number of equivalent wavevectors, its frequency, speed and lifetime, and their joint share: branch 2 at q = (0, 1/9, 0), ×2, 19 cm⁻¹, 3.0 km/s, 7.3 ps, 2.7%; branch 2 at q = (1/9, 0, −1/45), ×2, 22 cm⁻¹, 3.0 km/s, 6.2 ps, 2.4%; branch 1 at q = (0, 0, 1/5), ×2, 15 cm⁻¹, 2.0 km/s, 12 ps, 2.2%; branch 2 at q = (1/9, 1/9, −1/45), ×4, 21 cm⁻¹, 2.3 km/s, 4.8 ps, 1.9%; branch 2 at q = (1/9, 0, −2/9), ×2, 22 cm⁻¹, 2.9 km/s, 4.5 ps, 1.8%; branch 2 at q = (0, 0, 1/5), ×2, 16 cm⁻¹, 2.1 km/s, 7.9 ps, 1.7%; branch 1 at q = (0, 1/9, 0), ×2, 12 cm⁻¹, 2.0 km/s, 8.9 ps, 1.5%; branch 2 at q = (1/9, 1/9, −2/9), ×4, 26 cm⁻¹, 2.6 km/s, 2.6 ps, 1.4%. The modes nearest Γ also stand for the longer waves that the mesh misses, so their shares, and those of the lowest frequencies, depend on the mesh. The four-phonon rates are sampled at random, so the lifetime and share of a mode that is scattered mostly that way can be far off.", "It would be 39% higher without four-phonon scattering, the same with one isotope of each element, and the same by relaxation times, which treat every collision as resisting the flow. Tunnelling between modes gives 61% of it, or 0.45 W/(m K), which is left out of the shares of the heat above. Our own correction for the longest sound waves, which phono3py's mesh samples poorly, gives 4% of the conductivity. In grains of 100 nm, whose walls scatter every phonon, it is 0.72 W/(m K), or 99% as much. That includes 0.45 W/(m K) of tunnelling, which was calculated again with the walls' scattering added to the modes' widths. Of the heat in those grains, tunnelling aside, half is carried below 68 cm⁻¹ and nine tenths below 399, and the lowest three branches carry 42%. With tunnelling, the conductivity within such a grain is 0.76 W/(m K) along a, 0.77 along b and 0.68 along c. Tunnelling isn't calculated again for the mean values without four-phonon scattering and with one isotope of each element, but is held at 0.45 W/(m K).", "By the fitted force constants, the lowest optical mode at Γ is 37 cm⁻¹, with 67% of its kinetic energy on F (27% on F1 and 22% on F3) and 33% on K; and the lowest mode of the waves that double the cell, at q = (1/2, 0, 0), is 29 cm⁻¹, with 67% of its kinetic energy on F (38% on F2 and 22% on F3) and 29% on K. Under 40 cm⁻¹ the fit can be off by tens of cm⁻¹, and can hide a weak instability. A mode can be low because its atoms are heavy, so these shares needn't show which atom is held most loosely.", "At 300 K its phonons are strongly damped. Heat then also shifts their frequencies, which is left out, and can change the value by a third or more.", "A separate calculation of its harmonic spectrum, by frozen waves, found no imaginary mode at its own wavevectors.", "The remaining notes are on the crystal's structure and ground state.", "The magnetic order is undecided, since the lowest states are too close to rank with confidence.", "The gap depends on the order: in r²SCAN and on the same k-points, another state, with a net moment of 1.0 μB per formula unit, has a gap that is 0.06 eV narrower.", "Without a U, the gap in r²SCAN of a compound with moments on an open d shell can be several times too narrow.", "The ground state leaves out spin–orbit coupling, which is strong on Ru, and can change or remove the moments, and with them the order and any gap."]}, "run_times": {"this_property": ["Drawing of randomly displaced supercells: 4 s on 4 vCPUs (AMD EPYC).", "r²SCAN single point, 40 runs (spin-polarised): from 74 s (120 atoms, 4 k-points) to 21 min (200 atoms, 2×2×2 k-mesh) on 16 vCPUs, summing to 4.9 h.", "PBEsol+U single point, 3 runs (40 atoms, spin-polarised): from 8 s (16 k-points) to 89 s (90 k-points) on 16 vCPUs, summing to 2.0 min.", "PBEsol+U search for the lowest filling of the orbitals (40 atoms, 4 k-points, spin-polarised, light settings): 5.3 min on 4 vCPUs (Intel Xeon).", "PBEsol+U relaxation (40 atoms, 16 k-points, spin-polarised, 19 steps): 3.5 min on 16 vCPUs (Intel Xeon).", "PBEsol+U single point with band energies, 2 runs (40 atoms, 90 k-points, spin-polarised): 62 s (bands at 7 k-points) and 2.0 min (bands at 78 k-points) on 16 vCPUs (Intel Xeon).", "PBEsol+U DFPT permittivity and Born charges with their ground state (40 atoms, 36 k-points, further k-points of its own for the field's response, spin-polarised): 3.7 min on 16 vCPUs (AMD EPYC).", "phono3py and FourPhonon, phonon Boltzmann transport with three-phonon scattering and randomly sampled four-phonon processes, after a fit of force constants to given forces (20 atoms, 405 three-phonon q-points): 6.5 min on 16 vCPUs (AMD EPYC).", "Together these used 84 vCPU-hours."]}}